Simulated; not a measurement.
{"film": "amorphous InGaZnO₄ of low density (5.53 g/cm³)", "defect": "one added H", "series": "Added H atoms in amorphous InGaZnO₄ of low density (5.53 g/cm³), from site to site", "method": "Plane-wave PAW DFT in our DFT code, at the one k-point (¼, ¼, ¼) and at the film's own fixed lattice. r²SCAN found the structures, with the middle of a smooth cutoff at 330 eV in the searches and then at 540 eV. HSE06, DD-PBE0 and HISS are single points at those structures, at 510 eV. DD-PBE0 has 1/ε∞ = 0.292 of exact exchange, by the film's calculated ε∞, and HISS is a double range-separated hybrid. An even number of electrons was relaxed without spin, and then tested for a lower magnetic state in r²SCAN, but in the hybrids only at saddles with a narrow gap. \"HSE06, relaxed\" is no single point, but has each structure converged again in HSE06. At each charge DFT relaxed starting structures about the site, and for a full shell that stayed there a learned potential proposed more. The lowest form at the site was taken, which needn't be the lowest in the cell. Where hops were searched, it then settled, step by step, into any lower minimum that it reaches with its electrons kept, either over less than 0.2 eV or, if that minimum is no hop away, by a way no higher than its lowest hop. Values are for the settled form unless they say otherwise. H was searched throughout one sphere, of radius 3.5 Å about an O, so its forms lie at different places. At +1 it's a hydroxyl. At −1 it was searched as H⁻ on metal, and separately as a hydroxyl beside two electrons that metals trap within 4.2 Å of the H, and a level takes the lower of those in each method unless it says otherwise. That second search mostly began by drawing two metals together as the O between them made way. It had no learned potential, hops or settling, so how fast its form arises is unknown, and charge 0 wasn't started from it. A hop moves an O or H by over 1.5 Å to another site, or changes what an H is bonded to. It keeps any trapped electrons at every minimum and saddle on its way, and in r²SCAN has a barrier back of at least 0.15 eV. Its barrier is r²SCAN's highest saddle over the start, with no zero-point energy or correction for images. Where it has several, those within 0.1 eV of that one were tested too, and some lower ones, as where its prefactor is large. Its rate adds the waiting time over any of them that lengthens the wait by a quarter or more in some method. An untested one may still be the slowest. A rate is along that one way, and counts no time in any minimum but the start. A hop's end may fall further. A single hop may be undone, so these aren't the activation energies of diffusion. Climbing-image nudged elastic bands (NEBs) ran towards the likeliest neighbouring minima. A saddle was sought at each hump, and any that converged was relaxed down both sides, until saddles, or NEBs with no hump, joined the two ends, or a few rounds had run. The lowest hops found are given, with each sort of end in turn. Rates are from harmonic transition-state theory with quantum modes and no thermal expansion, times Skodje and Truhlar's tunnelling factor for a parabolic barrier. A prefactor is one saddle's rate divided by exp(−barrier/kT), so it includes the zero-point energy, which the barrier leaves out. Every method's rate has r²SCAN's prefactor, in which any other mode within 15 cm⁻¹ of zero counts as 15. The modes are the whole cell's, at the lower cutoff. Structures and charges are r²SCAN's. In, Ga and Zn count as bonded to O within 2.65, 2.35 and 2.5 Å, and to H within 2.45, 2.2 and 2.25. A bond to O is broken or made if it passes that by 0.15 Å on both sides. Coordinates are in Å from the O, the vacant site, the H or the middle of two H.", "film's_making": "The film is modelled by 8 cubic, periodic and stoichiometric cells of 168 atoms, with no surface and no hydrogen of their own. A learned potential cooled each from a melt, at 10 K/ps from 1,900 to 700 K, in a swollen box that it then released, which left it less dense, with wider voids. r²SCAN relaxed the cells to zero pressure, though a cube keeps a shear stress of about 1 GPa, and aged them: it put a vacancy (neutral, and +2) or a proton at each O, or a hydride beside each metal atom, relaxed, undid that and relaxed again, and kept any form that was over 0.04 eV lower with no O–O or metal–metal bond. A wider search can still find lower ones. A sputtered or ALD film isn't made so, and its structure may differ.", "known_errors": "At 34 sites r²SCAN's search was repeated with twice the effort and another seed. Of their 50 lowest barriers, 37 stayed within 0.05 eV. The rest moved by a median of 24%, and three several-fold, mostly as the defect began in another form. At the full cutoff and with opposite finite differences, 12 hops' r²SCAN prefactors moved by 0.08 of a decade (root mean square; 20%), but the harmonic approximation itself wasn't tested. Converged again in cells eight times as large, in r²SCAN at the lower cutoff, 61 barriers moved by 0.10 eV (root mean square; 12% of their mean), and most where the defect rearranges the film widely. Nine more had saddles whose filled level lay over r²SCAN's conduction edge or within 0.3 eV of it, and at least four of those ionised. Even with their electrons kept at the defect, the nine fell by 25% on average (17% in HSE06 at those structures), and two by over 75%. At the same structures, 31 r²SCAN barriers differed in VASP by 0.05 eV (root mean square; 6%). Against the RPA at the same structures, 36 barriers of defects with H were on average 12% lower in r²SCAN, and 7 to 8% in HSE06 and DD-PBE0, while HISS's scattered by 12%. For 24 of bare vacancies, the root mean square difference was 5% in HSE06 and DD-PBE0, 10% in r²SCAN and 14% in HISS. ", "lab_check": "We found no measurement of single hops in a film, or of H⁻'s, so only H⁺'s long-range diffusion was tested. For H⁺ in crystalline In₂O₃, HSE06's diffusivity at 450 °C was 6 times the measured one, within our bar of 30 times, but its activation energy was 44% (0.21 eV) too high, which misses our bar of 25%. In amorphous InGaZnO₄, HSE06's diffusivity (a geometric mean of eight cells) was off from four measured ones by a factor of 12 (from the logarithms' root mean square), within the bar of 30, being about 12 times too low at 100 °C and 19 times too high at 400. Its activation energy was 54% (0.44 eV) over the slope through those four, which misses the bar of 25%, and the other methods' were 46 to 68% over. The search was widened after the first comparison, in which HSE06 had a factor of 14 and 61%. The four are from one study, by way of a later paper's figure, of films rich in H whose ratio we took to be 1:1:1, and don't lie on one line: deuterium's slope up to 200 °C is 0.89 eV, and H's from 300 °C is 1.29. In crystalline ZnO, where we set no bar as measured slopes disagree, HSE06's diffusivity at 300 °C was about 85 times two measured ones, which traps may lower. Models of films' anneals and transistors' drift that were built on like calculations have missed their tests against measurements.", "cell": {"atoms": "In24 Ga24 Zn24 O96", "side_Å": 13.19, "film's_density_g/cm³": 5.53}, "site": "cell 8, site 85, an O that was chosen at random, apart from its cell's others", "charges": [{"charge": "+1", "start": {"hydrogen_is": "a hydroxyl", "hydrogen": [{"nearest_O_Å": 1.002, "next_O_Å": 1.64, "between_those_O_Å": 2.62, "nearest_O's_metals": "Ga at 1.95 Å (4 O), Zn at 1.98 Å (4 O)", "Bader_charge_e": 0.61}]}, "search": "20 relaxations at neighbouring places, 25 NEBs and 27 saddles", "hops": [{"hop": "the proton moves to another O", "saddles_on_the_way": 5, "at_the_highest": "a rearrangement on the way", "H_moves_Å": [0.62], "film's_change": {"furthest_move": "Zn by 2.02 Å", "move_over_0.5_Å": "6 Zn, 3 O and 2 In", "bonds_broken": "1 In–O and 5 Zn–O", "bonds_made": "2 In–O and 6 Zn–O"}, "saddle": {"its_unstable_mode_moves_most": "Zn", "hydrogen": [{"nearest_O_Å": 1.018, "next_O_Å": 1.62, "between_those_O_Å": 2.62, "nearest_O's_metals": "Ga at 1.95 Å (4 O), Zn at 2.02 Å (4 O), In at 2.33 Å (5 O)", "Bader_charge_e": 0.63}], "moving_O's_metals": "Ga at 1.77 Å (4 O), Zn at 1.88 Å (4 O)", "atoms_within_3.5_Å_of_the_moving_O_xyz": "O 0.00 0.00 0.00; Ga -0.35 -1.35 -1.08; Zn 1.48 0.74 0.89; Zn -1.35 -1.64 1.57; O -0.89 -2.72 0.06; Zn -2.85 0.19 -0.83; O -2.82 -0.40 1.00; O -1.98 -0.94 -2.09; O 2.41 2.18 -0.22; O -0.54 -0.87 3.12; O 3.35 -0.19 0.28; O 0.49 -2.25 -2.47; O 1.45 1.24 2.81", "imaginary_wavenumber_cm⁻¹": 58}, "end": {"hydrogen_is": "a hydroxyl", "hydrogen": [{"nearest_O_Å": 1.02, "next_O_Å": 1.62, "between_those_O_Å": 2.62, "nearest_O's_metals": "Ga at 1.93 Å (4 O), Zn at 2.00 Å (4 O), In at 2.33 Å (5 O)", "Bader_charge_e": 0.63}]}, "end_over_the_start_eV": {"r²SCAN": 0.41, "HSE06": 0.5, "DD-PBE0": 0.49, "HISS": 0.55, "HSE06, relaxed": 0.51}, "barrier_eV": {"r²SCAN": 0.65, "HSE06": 0.73, "DD-PBE0": 0.73, "HISS": 0.78, "HSE06, relaxed": 0.75}, "barrier's_range_across_methods": {"eV": 0.13, "percent_of_their_mean": 18}, "repeats": [{"method": "Exact exchange with RPA correlation in our DFT code, on r²SCAN's orbitals, with a screening cutoff of 200 eV and at the same k-point and structures. The program warns of so coarse a mesh, but in one InGaZnO₄ cell a 2×2×2 one moved a level and two barriers by under 0.01 eV (about 1% of a barrier).", "barrier_eV": 0.63}], "zero-point_change_eV": -0.03, "other_saddles_that_slow_it": [{"over_r²SCAN's_highest_eV": {"r²SCAN": -0.06, "HSE06": -0.07, "DD-PBE0": -0.08, "HISS": -0.1}, "imaginary_wavenumber_cm⁻¹": 27, "zero-point_change_eV": 0.0, "prefactor_THz": {"100 °C": 0.11, "250 °C": 0.1, "400 °C": 0.099}}], "rates": {"100 °C": {"prefactor_THz": 1.5, "log10_of_the_rate_per_second": {"r²SCAN": 3.0, "HSE06": 1.8, "DD-PBE0": 1.9, "HISS": 1.4, "HSE06, relaxed": 1.7}, "range_in_decades": 1.6, "H's_rate_over_D's": 1.1}, "250 °C": {"prefactor_THz": 1.2, "log10_of_the_rate_per_second": {"r²SCAN": 5.3, "HSE06": 4.5, "DD-PBE0": 4.5, "HISS": 4.2, "HSE06, relaxed": 4.3}, "range_in_decades": 1.1, "H's_rate_over_D's": 1.1}, "400 °C": {"prefactor_THz": 1.1, "log10_of_the_rate_per_second": {"r²SCAN": 6.5, "HSE06": 5.9, "DD-PBE0": 6.0, "HISS": 5.7, "HSE06, relaxed": 5.8}, "range_in_decades": 0.8, "H's_rate_over_D's": 1.1}}, "notes": ["Its rates, and H's over D's (in r²SCAN), count the other saddle given too, while the barrier and the prefactor beside them are those of r²SCAN's highest alone. A height over it is from single points at both saddles, as the search left them, with spin tested only at a narrow gap. Relaxed HSE06 takes HSE06's."]}, {"hop": "the proton moves to another O", "saddles_on_the_way": 5, "H_moves_Å": [2.58], "film's_change": {"furthest_move": "Zn by 1.86 Å", "move_over_0.5_Å": "5 Zn, 4 O and 1 In", "bonds_broken": "1 In–O and 4 Zn–O", "bonds_made": "2 In–O and 5 Zn–O"}, "saddle": {"its_unstable_mode_moves_most": "H", "hydrogen": [{"nearest_O_Å": 1.162, "next_O_Å": 1.3, "between_those_O_Å": 2.43, "nearest_O's_metals": "Ga at 1.90 Å (4 O), Zn at 2.00 Å (4 O), In at 2.41 Å (5 O)", "Bader_charge_e": 0.6}], "atoms_within_3.5_Å_of_the_moving_H_xyz": "H 0.00 0.00 0.00; O -0.51 -0.62 -0.85; O 0.78 0.32 0.98; Ga -1.43 -1.51 0.55; Zn 1.37 -1.00 -1.41; Ga 1.53 1.76 -0.06; Zn 1.54 -1.49 1.50; O 0.07 2.44 -1.00; O 2.37 0.77 -1.37; O -0.26 -2.21 1.81; O -2.65 -0.41 1.31; Zn 0.78 1.59 2.54; O 2.45 -1.94 -0.12; Zn -1.34 2.94 0.17; Zn -2.37 1.31 2.04; O -0.90 2.58 2.09; In -1.87 -0.73 -2.83", "imaginary_wavenumber_cm⁻¹": 786}, "end": {"hydrogen_is": "a hydroxyl", "hydrogen": [{"nearest_O_Å": 0.967, "next_O_Å": 2.29, "between_those_O_Å": 2.79, "nearest_O's_metals": "Ga at 2.01 Å (4 O), Zn at 2.07 Å (4 O), Zn at 2.10 Å (4 O)", "Bader_charge_e": 0.57}]}, "end_over_the_start_eV": {"r²SCAN": 0.68, "HSE06": 0.79, "DD-PBE0": 0.77, "HISS": 0.79, "HSE06, relaxed": 0.8}, "barrier_eV": {"r²SCAN": 1.1, "HSE06": 1.23, "DD-PBE0": 1.24, "HISS": 1.34, "HSE06, relaxed": 1.25}, "barrier's_range_across_methods": {"eV": 0.24, "percent_of_their_mean": 19}, "zero-point_change_eV": -0.13, "rates": {"100 °C": {"prefactor_THz": 46.0, "log10_of_the_rate_per_second": {"r²SCAN": -1.2, "HSE06": -3.0, "DD-PBE0": -3.1, "HISS": -4.4, "HSE06, relaxed": -3.2}, "range_in_decades": 3.2, "H's_rate_over_D's": 3.8}, "250 °C": {"prefactor_THz": 14.0, "log10_of_the_rate_per_second": {"r²SCAN": 2.5, "HSE06": 1.3, "DD-PBE0": 1.2, "HISS": 0.3, "HSE06, relaxed": 1.2}, "range_in_decades": 2.3, "H's_rate_over_D's": 2.6}, "400 °C": {"prefactor_THz": 7.9, "log10_of_the_rate_per_second": {"r²SCAN": 4.7, "HSE06": 3.7, "DD-PBE0": 3.6, "HISS": 2.9, "HSE06, relaxed": 3.6}, "range_in_decades": 1.8, "H's_rate_over_D's": 2.1}}}]}, {"charge": "−1", "start": {"hydrogen_is": "H on metal", "hydrogen": [{"nearest_O_Å": 2.483, "its_metals": "In at 1.99 Å (4 O), In at 2.00 Å (5 O)", "Bader_charge_e": -0.48}]}, "search": "22 relaxations at neighbouring places, 13 NEBs and 21 saddles", "ionising": "It can give electrons to the conduction band, as it becomes a hydroxyl. In r²SCAN the lowest such way found has its top 1.01 eV over the start. That is only an upper bound, and has no rate, since the band lies well over its true edge at this k-point. That way is lower than any hop that was found at this charge, so in r²SCAN it would probably ionise first.", "hops": [{"hop": "H moves among the metals", "saddles_on_the_way": 1, "H_moves_Å": [3.79], "film's_change": {"furthest_move": "In by 0.49 Å"}, "saddle": {"its_unstable_mode_moves_most": "H", "hydrogen": [{"nearest_O_Å": 2.07, "its_metals": "In at 1.70 Å (4 O)", "Bader_charge_e": -0.25}], "atoms_within_3.5_Å_of_the_moving_H_xyz": "H 0.00 0.00 0.00; In -0.87 -0.83 -1.20; O -0.29 1.93 0.68; O 1.18 -1.98 -0.09; O 0.45 1.18 -2.49; O -2.71 0.15 -0.66; In 0.92 2.50 -0.95; Zn -2.31 1.66 0.34; In 1.01 1.53 2.32; Ga 0.99 -2.43 1.66; O 2.07 -0.28 2.51; O 2.53 2.05 0.60; O -1.17 -2.92 -1.29", "imaginary_wavenumber_cm⁻¹": 127}, "end": {"hydrogen_is": "H on metal", "hydrogen": [{"nearest_O_Å": 2.345, "its_metals": "In at 1.93 Å (6 O), Ga at 1.94 Å (5 O)", "Bader_charge_e": -0.46}]}, "end_over_the_start_eV": {"r²SCAN": 0.85, "HSE06": 0.98, "DD-PBE0": 1.04, "HISS": 1.23}, "barrier_eV": {"r²SCAN": 1.24, "HSE06": 1.2, "DD-PBE0": 1.22, "HISS": 1.29, "HSE06, relaxed": 1.2}, "barrier's_range_across_methods": {"eV": 0.09, "percent_of_their_mean": 7}, "repeats": [{"method": "Exact exchange with RPA correlation in our DFT code, on r²SCAN's orbitals, with a screening cutoff of 200 eV and at the same k-point and structures. The program warns of so coarse a mesh, but in one InGaZnO₄ cell a 2×2×2 one moved a level and two barriers by under 0.01 eV (about 1% of a barrier).", "barrier_eV": 1.23}], "zero-point_change_eV": 0.0, "rates": {"100 °C": {"prefactor_THz": 4.1, "log10_of_the_rate_per_second": {"r²SCAN": -4.1, "HSE06": -3.7, "DD-PBE0": -3.9, "HISS": -4.8, "HSE06, relaxed": -3.6}, "range_in_decades": 1.2, "H's_rate_over_D's": 1.1}, "250 °C": {"prefactor_THz": 4.5, "log10_of_the_rate_per_second": {"r²SCAN": 0.7, "HSE06": 1.1, "DD-PBE0": 0.9, "HISS": 0.3, "HSE06, relaxed": 1.1}, "range_in_decades": 0.8, "H's_rate_over_D's": 1.1}, "400 °C": {"prefactor_THz": 4.8, "log10_of_the_rate_per_second": {"r²SCAN": 3.4, "HSE06": 3.7, "DD-PBE0": 3.5, "HISS": 3.1, "HSE06, relaxed": 3.7}, "range_in_decades": 0.7, "H's_rate_over_D's": 1.1}}, "notes": ["At the end, relaxing in HSE06 led to another structure, with a move of 0.8 Å, so that has no value."]}, {"hop": "H moves among the metals", "saddles_on_the_way": 1, "H_moves_Å": [2.76], "film's_change": {"furthest_move": "In by 0.42 Å", "bonds_broken": "1 In–O"}, "saddle": {"its_unstable_mode_moves_most": "H", "hydrogen": [{"nearest_O_Å": 2.329, "its_metals": "Ga at 1.70 Å (4 O)", "Bader_charge_e": -0.46}], "atoms_within_3.5_Å_of_the_moving_H_xyz": "H 0.00 0.00 0.00; Ga -0.64 -0.82 1.35; O 1.31 -1.14 1.55; O -2.14 0.45 1.00; In 2.03 1.14 1.05; O 0.15 -0.12 -2.60; O 0.32 1.78 2.03; O 2.84 0.09 -0.53; In -1.39 2.45 0.89; Zn 2.45 -1.81 -0.08; O -1.45 -2.49 1.02; Zn 2.02 0.36 -2.30; In -0.56 -2.01 -2.36; O 1.22 -2.70 -1.29; O -2.52 -1.55 -1.42; Ga -3.29 -0.54 0.00; O -1.97 2.40 -1.32; O -0.77 -0.61 3.27", "imaginary_wavenumber_cm⁻¹": 120}, "end": {"hydrogen_is": "H on metal", "hydrogen": [{"nearest_O_Å": 2.401, "its_metals": "Ga at 1.72 Å (4 O), In at 1.98 Å (5 O)", "Bader_charge_e": -0.47}]}, "end_over_the_start_eV": {"r²SCAN": 1.1, "HSE06": 1.24, "DD-PBE0": 1.3, "HISS": 1.44, "HSE06, relaxed": 1.23}, "barrier_eV": {"r²SCAN": 1.27, "HSE06": 1.45, "DD-PBE0": 1.52, "HISS": 1.74, "HSE06, relaxed": 1.44}, "barrier's_range_across_methods": {"eV": 0.47, "percent_of_their_mean": 31}, "zero-point_change_eV": -0.09, "rates": {"100 °C": {"prefactor_THz": 100.0, "log10_of_the_rate_per_second": {"r²SCAN": -3.2, "HSE06": -5.5, "DD-PBE0": -6.6, "HISS": -9.5, "HSE06, relaxed": -5.5}, "range_in_decades": 6.3, "H's_rate_over_D's": 1.1}, "250 °C": {"prefactor_THz": 69.0, "log10_of_the_rate_per_second": {"r²SCAN": 1.6, "HSE06": -0.1, "DD-PBE0": -0.8, "HISS": -2.9, "HSE06, relaxed": -0.1}, "range_in_decades": 4.5, "H's_rate_over_D's": 1.1}, "400 °C": {"prefactor_THz": 58.0, "log10_of_the_rate_per_second": {"r²SCAN": 4.2, "HSE06": 2.9, "DD-PBE0": 2.3, "HISS": 0.7, "HSE06, relaxed": 3.0}, "range_in_decades": 3.5, "H's_rate_over_D's": 1.1}}}]}], "note_on_the_runs": "A run of rough relaxations has up to four, with the time of all and the steps of the longest.", "run_times": ["rough r²SCAN relaxations of a search, in our DFT code, 6 runs (169 atoms): 158 to 1,726 s each on 4 vCPUs (AMD EPYC, Intel Xeon).", "rough r²SCAN bands, with their saddles and descents, in our DFT code, 38 runs (169 atoms): 170 to 2,259 s each on 8 vCPUs (AMD EPYC, Intel Xeon).", "r²SCAN saddle search and single point, in our DFT code, 5 runs (169 atoms): 224 to 300 s each on 8 vCPUs (AMD EPYC).", "single points in HSE06, DD-PBE0, HISS, with the search for lower states, in our DFT code, 4 runs (169 atoms): 40 to 55 s each on one H100.", "HSE06 saddle search and single point, in our DFT code, 2 runs (169 atoms): 29 to 31 s each on one H100.", "r²SCAN relaxation and single point, in our DFT code, 4 runs (169 atoms): 225 to 625 s each on 8 vCPUs (AMD EPYC, Intel Xeon).", "HSE06 relaxation and single point, in our DFT code, 2 runs (169 atoms): 24 to 44 s each on one H100.", "the whole cell's rough r²SCAN force constants, by finite differences, in our DFT code, 4 runs (169 atoms): 194 to 256 s each on one H100.", "single point with r²SCAN, then the RPA, in our DFT code, 2 runs (169 atoms): 305 to 323 s each on one H100.", "rough r²SCAN relaxations of a search, in our DFT code, 5 runs (169 atoms): 412 to 634 s each on 8 vCPUs (AMD EPYC).", "single points in HSE06, DD-PBE0, HISS, with the search for lower states, in our DFT code, 4 runs (169 atoms): 40 to 57 s each on one H200.", "HSE06 saddle search and single point, in our DFT code, 2 runs (169 atoms): 35 to 37 s each on one H200.", "HSE06 relaxation and single point, in our DFT code, 2 runs (169 atoms): 24 to 28 s each on one H200.", "the whole cell's rough r²SCAN force constants, by finite differences, in our DFT code, 3 runs (169 atoms): 184 to 200 s each on one H200.", "single point with r²SCAN, then the RPA, in our DFT code, 2 runs (169 atoms): 100 to 104 s each on one H200.", "single points in r²SCAN, HSE06, DD-PBE0, HISS, with the search for lower states, in our DFT code, 2 runs (169 atoms): 43 to 52 s each on one H100."]}